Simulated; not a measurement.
{"formula": "Na3ReO4(OH)2", "space_group": "P2_1/m", "property": "electric field gradients and quadrupole couplings", "method": {"name": "r²SCAN", "program": "dft", "known_error": "In our tests on 74 crystals, 83 quadrupole couplings of various elements lay typically 10% from the measured ones, and within 25% four times in five, though small ones can be far off."}, "notes": ["The gradients are for atoms at rest. Vzz is the tensor's principal value of largest size. A coupling is the size of eQVzz/h, for the isotope's tabulated quadrupole moment Q (Stone, IAEA, INDC(NDS)-0833, 2021). A site's number counts its element's sites in the structure's order. The gradients are calculated with harder PAW data than usual, which can change the gradients at elements other than Re by about a tenth.", "Spin–orbit coupling is left out, which can move the gradients at and beside Re. In our tests it moved some heavy elements' by next to nothing, and Bi's in Bi₂Se₃ by over half.", "Our tests had no ²H. Where water or a CH₃, NH₃ or NH₄ group turns, a measured coupling is an average, and can be far smaller.", "The remaining notes are on the crystal's structure and ground state.", "The gap in r²SCAN is typically 20 to 30% too narrow, by our tests."], "caution": "Some of these results are doubtful; see the notes after them.", "values": {"sites": {"Na1": {"Vzz_1e21_V_per_m2": -1.44, "asymmetry": 0.5, "isotope": "23Na", "quadrupole_coupling_size_MHz": 3.63, "highest_NQR_line_MHz": 1.89}, "Na2": {"Vzz_1e21_V_per_m2": 0.81, "asymmetry": 0.98, "isotope": "23Na", "quadrupole_coupling_size_MHz": 2.05, "highest_NQR_line_MHz": 1.18}, "Re": {"Vzz_1e21_V_per_m2": -42.5, "asymmetry": 0.08, "Vzz_axis": "at 87° to its shortest bond (to O)", "isotope": "187Re", "quadrupole_coupling_size_MHz": 1993, "highest_NQR_line_MHz": 597}, "O1": {"Vzz_1e21_V_per_m2": 4.64, "asymmetry": 0.89, "isotope": "17O", "quadrupole_coupling_size_MHz": 2.87, "highest_NQR_line_MHz": 0.772}, "O2": {"Vzz_1e21_V_per_m2": -4.4, "asymmetry": 0.98, "isotope": "17O", "quadrupole_coupling_size_MHz": 2.73, "highest_NQR_line_MHz": 0.723}, "O3": {"Vzz_1e21_V_per_m2": 11.0, "asymmetry": 0.43, "isotope": "17O", "quadrupole_coupling_size_MHz": 6.83, "highest_NQR_line_MHz": 1.98}, "O4": {"Vzz_1e21_V_per_m2": -1.78, "asymmetry": 0.56, "isotope": "17O", "quadrupole_coupling_size_MHz": 1.1, "highest_NQR_line_MHz": 0.313}, "H": {"Vzz_1e21_V_per_m2": 3.95, "asymmetry": 0.03, "isotope": "2H", "quadrupole_coupling_size_MHz": 0.273, "highest_NQR_line_MHz": 0.206}}}, "structure": {"cell": {"a": 5.736, "b": 9.235, "c": 5.844, "beta": 117.02}, "sites": [["Na", "2e", 0.0367, 0.25, 0.4907], ["Na", "4f", 0.4467, 0.0784, 0.2542], ["Re", "2e", 0.7767, 0.25, 0.8807], ["O", "2e", 0.1267, 0.25, 0.0152], ["O", "2e", 0.4659, 0.25, 0.5994], ["O", "4f", 0.1761, 0.5846, 0.3595], ["O", "4f", 0.2654, 0.6076, 0.9379], ["H", "4f", 0.0127, 0.5337, 0.2614]], "relaxed_in": "r²SCAN", "starting_structure": "a guess, made by putting other elements into another crystal's structure, and relaxing or resizing it with learned potentials"}, "ground_state": {"method": "r²SCAN", "program": "dft", "energy_above_hull_meV_per_atom": 0, "magnetic_order": "none"}, "notes_on_the_results": {"notes": ["By Löwdin's projections, Re's d orbitals hold 4.53 electrons, and dxy + dx²−y² − (dxz + dyz)/2 − dz² is −0.08, with z along the axis of Vzz. These counts move charge from anions to cations, so they compare only between sites with like neighbours, and to about 0.03 electron. A positive imbalance makes Vzz more positive, but uneven p orbitals, which aren't counted, often outweigh it.", "Where the asymmetry is near 1, Vzz's sign and axis say little."]}, "run_times": {"this_property": ["r²SCAN single point with electric field gradients (24 atoms, 144 k-points, 800 eV cutoff): 36 s on 16 vCPUs (Intel Xeon).", "r²SCAN single point (24 atoms, 144 k-points): 17 s on 16 vCPUs (Intel Xeon).", "Together these used 14 vCPU-minutes."]}}